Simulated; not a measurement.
{"formula": "KNiPS4", "space_group": "P4_2/mnm", "property": "orbital make-up of the electronic states", "method": {"name": "r²SCAN+rVV10, with Löwdin's projections of the states", "program": "our DFT code", "known_error": "In our tests on 61 crystals, our DFT code and VASP agreed within 0.05 eV on a centre and 1 point on a share nine times in ten, but another choice of orbitals often changes a share by 10 to 60% of itself, and typically moves a centre by 0.1 eV, or by 0.3 for an early metal's d and 0.7 for a metal's p."}, "notes": ["Our DFT code projects the states on free atoms' orbitals, made orthogonal by Löwdin's method, and our own script averages over energy, so counts and shares are approximate.", "A shell's centre is the mean energy of the middle 80% of its filled states, over all its element's atoms, and its marks are the means around their 10% and 90% points. Its count includes its share of the bonds, so a formally empty shell has one too.", "Energies are from the valence-band top, and states are counted down to −12 eV, or −17 for K 3p, P 3p and S 3p. A shell may have gaps between its marks, so its centre is a mean and needn't be a level. Weight in a distant band can pull a mark far out, and the centre too.", "The shares of the highest filled and the lowest empty state are means over any states that are degenerate with them. Those within 0.3 eV can differ, since a flatter band nearby can outweigh that state.", "The rest of the states lies in shells that aren't named, such as most elements' outer s, or in no orbital, as between the atoms. Most metals' empty p shells aren't projected on, so their neighbours' counts and shares take in part of that weight.", "The remaining notes are on the crystal's structure and ground state.", "The gap in r²SCAN+rVV10 is typically 20 to 30% too narrow, by our tests."], "values": {"filled_shells": {"K 3p": {"electrons_per_atom": 6.0, "centre_eV": -13.51, "lower_mark_eV": -13.8, "upper_mark_eV": -13.2}, "Ni 3d": {"electrons_per_atom": 8.8, "centre_eV": -1.09, "lower_mark_eV": -3.5, "upper_mark_eV": -0.2}, "P 3p": {"electrons_per_atom": 2.8, "centre_eV": null, "lower_mark_eV": null, "upper_mark_eV": -5.0}, "S 3p": {"electrons_per_atom": 4.6, "centre_eV": -3.38, "lower_mark_eV": -6.6, "upper_mark_eV": -1.4}}, "shares_within_0.3_eV_of_the_valence_band_top_percent": {"Ni 3d": 78, "S 3p": 18, "the rest": 4}, "shares_within_0.3_eV_of_the_conduction_band_bottom_percent": {"Ni 3d": 45, "S 3p": 43, "P 3p": 2, "the rest": 10}, "shares_of_the_highest_filled_state_percent": {"Ni 3d": 67, "S 3p": 32, "the rest": 1}, "shares_of_the_lowest_empty_state_percent": {"Ni 3d": 46, "S 3p": 41, "P 3p": 1, "the rest": 12}}, "structure": {"cell": {"a": 8.243, "c": 10.558}, "sites": [["K", "4d", 0, 0.5, 0.25], ["Ni", "2a", 0, 0, 0], ["Ni", "2b", 0, 0, 0.5], ["P", "4f", 0.2495, 0.2495, 0], ["S", "8i", 0.2337, 0.4969, 0], ["S", "8j", 0.1354, 0.1354, 0.1463]], "relaxed_in": "r²SCAN+rVV10", "starting_structure": "a calculated one from the Materials Project"}, "ground_state": {"method": "r²SCAN+rVV10", "program": "our DFT code", "energy_above_hull_meV_per_atom": 19, "magnetic_order": "none"}, "notes_on_the_results": {"notes": ["Part of P 3p lies far down, among the s bands, which pull its lower mark down to −14.1 eV, and can pull its centre too, which comes out at −8.51 eV, so neither is given as a value.", "The highest energy at which K 3p holds most of the states is −13.28 eV, with no empty range between that and the next filled states."]}, "run_times": {"this_property": ["Our DFT code, r²SCAN+rVV10 single point with density of states (28 atoms, 3×3×3 k-mesh, 294-point k-mesh for the density of states): 46 s on 16 vCPUs (AMD EPYC)."]}}